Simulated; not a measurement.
{"formula": "Na3IBr2", "space_group": "Immm", "property": "orbital make-up of the electronic states", "method": {"name": "r²SCAN+rVV10, with Löwdin's projections of the states", "program": "our DFT code", "known_error": "In our tests on 61 crystals, our DFT code and VASP agreed within 0.05 eV on a centre and 1 point on a share nine times in ten, but another choice of orbitals often changes a share by 10 to 60% of itself, and typically moves a centre by 0.1 eV, or by 0.3 for an early metal's d and 0.7 for a metal's p."}, "notes": ["Our DFT code projects the states on free atoms' orbitals, made orthogonal by Löwdin's method, and our own script averages over energy, so counts and shares are approximate.", "A shell's centre is the mean energy of the middle 80% of its filled states, over all its element's atoms, and its marks are the means around their 10% and 90% points. Its count includes its share of the bonds, so a formally empty shell has one too.", "Energies are from the valence-band top, and states are counted down to −17 eV. A shell may have gaps between its marks, so its centre is a mean and needn't be a level. Weight in a distant band can pull a mark far out, and the centre too.", "The shares of the highest filled and the lowest empty state are means over any states that are degenerate with them. Those within 0.3 eV can differ, since a flatter band nearby can outweigh that state.", "These states are calculated without spin–orbit coupling, which would split Br 4p and I 5p.", "The remaining notes are on the crystal's structure and ground state.", "The gap of a halide in r²SCAN+rVV10 is typically 25 to 35% too narrow, by our tests.", "With spin–orbit coupling a gap in r²SCAN+rVV10 is usually too narrow, so it needn't be nearer the real one than the gap without."], "caution": "Some of these results are doubtful; see the notes after them.", "values": {"filled_shells": {"I 5p": {"electrons_per_atom": 5.7, "centre_eV": -0.94, "lower_mark_eV": -2.2, "upper_mark_eV": -0.3}, "Br 4p": {"electrons_per_atom": 5.7, "centre_eV": -1.54, "lower_mark_eV": -2.3, "upper_mark_eV": -0.8}}, "shares_within_0.3_eV_of_the_valence_band_top_percent": {"I 5p": 92, "Br 4p": 7, "the rest": 1}, "shares_within_0.3_eV_of_the_conduction_band_bottom_percent": {"Br 4p": 2, "I 5p": 1, "the rest": 97}, "shares_of_the_highest_filled_state_percent": {"I 5p": 93, "Br 4p": 6}, "shares_of_the_lowest_empty_state_percent": {"the rest": 100}}, "structure": {"cell": {"a": 4.29, "b": 6.098, "c": 12.873}, "sites": [["Na", "2a", 0, 0, 0], ["Na", "4i", 0, 0, 0.3204], ["I", "2d", 0.5, 0, 0.5], ["Br", "4j", 0.5, 0, 0.1656]], "relaxed_in": "r²SCAN+rVV10", "starting_structure": "a calculated one from the Alexandria database"}, "ground_state": {"method": "r²SCAN+rVV10", "program": "our DFT code", "energy_above_hull_meV_per_atom": 13, "magnetic_order": "none"}, "notes_on_the_results": {"notes": ["The rest of the states lies in shells that aren't named, such as most elements' outer s, or in no orbital, as between the atoms. At the conduction-band bottom it is so large that the named shells are a poor description. Most metals' empty p shells aren't projected on, so their neighbours' counts and shares take in part of that weight."]}, "run_times": {"this_property": ["Our DFT code, r²SCAN+rVV10 single point with density of states (6 atoms, 6×6×6 k-mesh, 14×14×14 k-mesh for the density of states): 27 s on 16 vCPUs (Intel Xeon)."]}}